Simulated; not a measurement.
{"title": "Selective deposition: a molecule's loss from a full layer of PhPO₃H₂ [phenylphosphonic acid] on bare TiN(100), by heat", "notation": "A star marks what is bound to the surface. Where an atom or a bond is called the face's, it may be the layer's.", "scope": "Only a few sorts of loss were searched, and “the by-product” is whatever leaves the layer. The molecule's going back as it came isn't among them. What a scission leaves on the metal wasn't followed further. No other isomer of what leaves was searched.", "series": [{"series": "Selective deposition: a molecule's loss from a layer of PhPO₃H₂ [phenylphosphonic acid] on each surface, by heat", "what_changes": "the surface"}, {"series": "Selective deposition: a molecule's loss from a layer of each inhibitor on bare TiN(100), by heat", "what_changes": "the inhibitor"}], "method": {"slab": "The slab was cut from the bulk crystal, with 4 atomic layers. The lowest 2 are held at the bulk's places. Its pattern was then repeated in a wider cell. It carries a layer of PC₆H₆O₃ from PhPO₃H₂, held by O–Ti bonds (PhPO₃H₂ → PC₆H₆O₃* + ½ H₂), with 8 in the cell, or 4.5 per nm². Learned potentials proposed that packing, and it's full by our own criterion. For each sort of loss up to three molecules were tried, from the half that the potential finds better held (or the nearest pairs, for a disulfide), and the easiest is given. A weaker one may go sooner, and the last ones later. For this record DFT relaxed all but the 80 held atoms of the slab's 288 (Ti₈₀P₈C₄₈H₄₈N₈₀O₂₄), in a periodic cell of 13.36 by 13.36 Å at 90° (1.78 nm²) that is 30 Å high.", "dft": "Plane-wave PAW DFT, with a cutoff of 540 eV (around which the plane waves fade out), a 2×2 mesh of k-points shifted from Γ by 0.5 and 0.5 of a step, Gaussian smearing of 0.2 eV and a dipole correction. Structures were converged on r²SCAN+rVV10's own forces, to 0.03 eV/Å unless a doubt says otherwise, by our optimiser, in which a learned potential only chooses the next point. Each energy is then a single point with a search for lower electronic states, magnetic ones included. The values in optB88-vdW, rev-vdW-DF2 and RPBE are such single points on r²SCAN+rVV10's structures, and not those methods' own minima or saddles. RPBE has no dispersion term, so can put a state that dispersion binds, as it does a large adsorbed molecule, far too high.", "search_for_reactions": "The sorts of reaction were chosen by rule, from the molecule's groups and the face's sites. Each was searched with the potential PET-MAD (PET-MAD-S 1.6, learned from r²SCAN without spin), with D3(BJ) added, from many conformers at a few sites of each kind, by climbing from half-made bonds and by driving them. DFT followed the likeliest paths of the likeliest sorts, going by their tops and by how firmly their products are held. A product is its own path's, and a lower one may lie at another site. A saddle has a negative curvature in DFT, and was followed down on both sides. No barrier was searched for between the layer and a path's own start. A lower path, or another reaction altogether, may exist.", "warnings": "The optimiser's points go through the program's interface for dynamics, which can warn of a trajectory's energy whenever the search jumps to an unrelated structure. A real change of electronic state at a given structure shows against its single point, and is then listed as a doubt.", "states": "All of these are r²SCAN+rVV10's, unless a key names another method. An atom's number is its place in the cell, and a bonded neighbour is any atom within about 1.3 times the sum of the covalent radii, which at a saddle can be a mere contact. Energies count from the surface before the step, with any arriving gas far away. An imaginary wavenumber is from DFT's curvature along a direction that the optimiser's model gave, so its size is a lower limit. The dipole is the whole cell's, and is positive where its positive end is on top. Lists of vibrations hold the other atoms still, and so can give a smaller imaginary one. Positions are those of the molecule and the atoms that hold it, with the vacuum along +z."}, "known_errors": ["This method's transition states missed our check against measurements: r²SCAN+rVV10 put 18 of 19, mostly of small molecules on silicon and metals, lower against the gas than experiments do, and was off by 0.38 eV on average (76% of their mean size, or 3.7 decades in a rate at 250 °C), and rev-vdW-DF2 by 0.30 eV (59%). A second check judged r²SCAN+rVV10's mean errors by pass marks that we fixed beforehand. Its measurements are mostly of small molecules, and its desorptions mostly of weakly bound ones, near 200 K. The 55 free-energy barriers to desorption from metals were 22% off, mostly too high, which passes, but is no better than guessing one value for all (rev-vdW-DF2 was 30% off, mostly too low, and misses). Without Au and Ag r²SCAN+rVV10's error is 32%, which would miss. The 31 on bare oxides and graphite were 18% off, which passes (rev-vdW-DF2 was 29% off, and misses). The 20 prefactors of desorption were 1.5 decades off, mostly too high, which only just passes, but is no better than guessing one value for all. The 16 free-energy barriers to a first reaction on metals were 26% off, mostly too low, which misses (rev-vdW-DF2 was 26% off, mostly too low, and misses). The 14 free-energy barriers to a layer's decomposition on metals were 51% off, mostly too high, which misses, and is no better than guessing one value for all (rev-vdW-DF2 was 50% off, and misses). The worst was four times too high, in a perfect layer that left its fragments no free site, and 3 more layers gave no value. The 10 chances that a precursor reacts at a collision were 4.2 decades off, too high in 8, which misses, and is no better than guessing one value for all (rev-vdW-DF2 was 4.0 decades off, too high in 8, and misses). About half of those references are our estimates from the dose that saturates a face, whereas the calculation is for its best site. The 12 chances that H₂ or CH₄ reacts at a collision with a metal were 1.6 decades off, too high in 12, which passes (rev-vdW-DF2 was 1.0 decades off, too high in 10, and passes). The 43 full layers' densities were 27% off, which misses. On metals the outcome was right for 42 of 43 molecules that react on heating, and 18 of 27 that leave whole, which misses. Another 5 of its slowest cases hadn't ended. No rate was checked for a precursor of Mo, Ru or Hf, on a native oxide, or for any precursor on a layer.", "Outside the rates, energies are electronic ones, extrapolated to no smearing, with no zero-point, thermal or entropy terms and no spin–orbit coupling. They hold for this slab and coverage, and the slab's size wasn't varied for this case.", "The layer is one small, perfect patch, and its neighbours' rearranging adds noise to every energy. A molecule beside a gap, a step or an earlier loss may go much sooner. One that has made further bonds to the face or to its neighbours, which this layer leaves out, may go much later.", "These are calculated steps on ideal slabs, and no forecast of whether or where a film grows, even where the methods agree. A rule that we built on such steps called 22 of 50 published cases of selective deposition rightly (44%), where always saying “no selectivity” gets 25."], "doubts": ["An acid's layer on a metal may also decompose by C–H scission, which wasn't searched, and so may go far sooner than this.", "Some of these results are doubtful; see the notes after them."], "reactions": [{"sort": "P–O scission, with which other bonds in the layer change too", "equation": "2 PC₆H₆O₃* → PC₆H₆O₂* + PC₆H₅O₃* + HO*", "reacting_bonds": {"where_the_path's_search_began": "with the P brought to a Ti atom bonded to five N and one O, for the third molecule that was tried", "bonds_to_break": ["P194–O195"], "pairs_that_the_search_drew_together": ["P194–Ti137"]}, "outcome": "One saddle was found on the path.", "doubts": ["Some of these results are doubtful; see the notes after them."], "values": [{"quantity": "energy of the highest saddle, from the surface before it", "eV": {"optB88-vdW": 1.64, "rev-vdW-DF2": 1.77, "RPBE": 1.77}}, {"quantity": "reaction energy with all the products on the surface, from the surface before it"}], "states": [{"state": "the path's start", "is": "a minimum", "energy_eV": 0.56, "lengths_Å": {"P194–O195": 1.62, "P194–Ti137": 3.15}, "other_bonds_since_the_reactants": "Ti130–O196 formed, and P194–O196 parted"}, {"state": "the saddle", "is": "a saddle", "lengths_Å": {"P194–O195": 2.15, "P194–Ti137": 3.16}, "imaginary_wavenumber_per_cm": 284, "bonded_neighbours_Å": {"Ti137": "O195 1.75, N158 2.10, N142 2.15, N155 2.15, N154 2.18, N117 2.44", "P194": "O193 1.60, O196 2.09, O195 2.15, C197 1.85", "O195": "Ti137 1.75, P194 2.15"}, "bader_charges_e": {"Ti137": 2.05, "P194": 1.99, "O195": -1.07}, "work_function_eV": 3.06, "dipole_e_Å": -0.57, "other_bonds_since_the_reactants": "Ti130–O196 formed"}, {"state": "the path's end", "is": "a minimum", "lengths_Å": {"P194–O195": 2.83, "P194–Ti137": 3.59}, "bonded_neighbours_Å": {"Ti137": "O195 1.75, N158 2.11, N142 2.13, N155 2.15, N154 2.16, N117 2.38", "P194": "O193 1.61, O196 1.72, C197 1.83", "O195": "H283 1.02, Ti137 1.75"}, "bader_charges_e": {"Ti137": 2.07, "P194": 2.19, "O195": -1.14}, "work_function_eV": 3.17, "dipole_e_Å": -0.68, "other_bonds_since_the_reactants": "Ti130–O196 and O195–H283 formed, and O276–H283 parted"}], "vibrations_at_its_top": {"method": "r²SCAN+rVV10, harmonic, with imaginary wavenumbers written as negative", "moving_atoms": "CHO2P", "wavenumbers_per_cm": [3698, 1162, 1055, 842, 657, 599, 550, 508, 382, 371, 289, 285, 233, 175, -245]}, "positions_Å": {"the saddle": "N117 9.35 8.01 10.23; Ti137 9.38 8.01 12.67; N142 8.69 6.01 12.30; N154 7.34 8.67 12.30; N155 10.04 10.02 12.28; N158 11.33 7.34 12.29; O193 7.94 10.45 14.30; P194 7.43 9.07 14.93; O195 9.31 8.16 14.42; O196 5.46 9.62 14.50; C197 7.65 9.52 16.71", "the path's end": "N117 9.35 8.01 10.24; Ti137 9.37 8.00 12.62; N142 8.69 6.01 12.27; N154 7.34 8.67 12.30; N155 10.03 10.02 12.29; N158 11.34 7.33 12.26; O193 7.85 10.50 14.35; P194 7.08 9.28 15.07; O195 9.50 7.98 14.37; O196 5.46 9.65 14.62; C197 7.15 9.81 16.82; H283 10.20 7.84 15.08"}, "notes_on_the_results": {"doubts": ["The path's start lies 0.56 eV above the surface before the step. No path up to it was converged, so a higher saddle may lie there.", "By the path's start, P194–O196 parted too. The energies include that.", "By the path's end, O276–H283 parted too. The energies include that."]}}], "notes_on_the_results": {"doubts": ["In 2 PC₆H₆O₃* → PC₆H₆O₂* + PC₆H₅O₃* + HO* nothing was followed to the gas. Its products lie where the path ended, which may be far above their lowest places. So the molecule may decompose nearly as fast as it crosses that top."]}, "run_times": ["r²SCAN+rVV10 relaxation, with the learned potential PET-MAD choosing the steps (288 atoms): 268 s on 32 vCPUs (Intel Xeon).", "r²SCAN+rVV10 single point, with a search for lower electronic states, 4 runs (288 atoms): 864 to 2,198 s each on 32 vCPUs (AMD EPYC, Intel Xeon).", "search for the step's paths with the learned potential PET-MAD and D3(BJ) (288 atoms): 7,903 s on 32 vCPUs (AMD EPYC).", "r²SCAN+rVV10 search for saddles and their ends in the DFT code, with the learned potential PET-MAD choosing the steps (288 atoms): 2,605 s on 32 vCPUs (AMD EPYC).", "rev-vdW-DF2 single point, with a search for lower electronic states (288 atoms): 385 s on 32 vCPUs (AMD EPYC).", "optB88-vdW single point, with a search for lower electronic states (288 atoms): 352 s on 32 vCPUs (AMD EPYC).", "RPBE single point, with a search for lower electronic states (288 atoms): 609 s on 32 vCPUs (Intel Xeon).", "rev-vdW-DF2 single points on 2 structures in the DFT code, with a search for lower electronic states (288 atoms): 848 s on 32 vCPUs (AMD EPYC).", "optB88-vdW single points on 2 structures in the DFT code, with a search for lower electronic states (288 atoms): 2,016 s on 32 vCPUs (Intel Xeon).", "RPBE single points on 2 structures in the DFT code, with a search for lower electronic states (288 atoms): 1,407 s on 32 vCPUs (Intel Xeon).", "r²SCAN+rVV10 force constants by finite differences in the DFT code, 4 runs (288 atoms): 847 to 3,284 s each on 32 vCPUs (AMD EPYC, Intel Xeon)."]}